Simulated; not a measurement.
{"formula": "MgNb4VO12", "space_group": "P1", "property": "magnetic ground state among collinear orders", "method": {"name": "r²SCAN+U (U = 1 eV on V)", "program": "dft", "known_error": "On oxides and halides with a U in our tests, it told rightly whether a magnet has a net moment or is an antiferromagnet in 158 of 184, missed measured ordered moments by 0.3 μB on average, and gave an order to 10 of 11 that really have none. Its competing phases and elements may have used any of our builds. Put on one zero, their energies agreed within 0.13 meV per atom in nine of ten, but about one magnetic run in fifty ended in another state."}, "notes": ["The moments are spins alone, and a site's is that within a sphere whose radius is about 0.4 of its atom's shortest bond.", "In our tests on oxides, the gap in r²SCAN with a U missed measured ones by 0.5 eV on average, and was about as often too wide as too narrow."], "caution": "Some of these results are doubtful; see the notes after them.", "values": {"magnetic_order": "antiferromagnetic", "kind_of_order_is_decided_in_this_method": true, "net_moment_μB_per_formula_unit": 0.0, "site_moments_μB": {"V": [2.06, -2.06]}, "list_of_orders": [{"order": "the ground state's order (spins opposed in all of the V–V pairs at 5.20 Å, all at 5.62 Å and all at 7.55 Å)", "energy_meV_per_magnetic_atom": -3.0}, {"order": "spins opposed in all of the V–V pairs at 5.20 Å, all at 5.62 Å and none at 7.55 Å", "energy_meV_per_magnetic_atom": -2.8}, {"order": "spins opposed in none of the V–V pairs at 5.20 Å, all at 5.62 Å and all at 7.55 Å", "energy_meV_per_magnetic_atom": -2.6}, {"order": "spins opposed in none of the V–V pairs at 5.20 Å, all at 5.62 Å and none at 7.55 Å", "energy_meV_per_magnetic_atom": -2.5}, {"order": "parallel spins", "energy_meV_per_magnetic_atom": 0}]}, "structure": {"cell": {"a": 5.203, "b": 5.625, "c": 7.553, "alpha": 84.74, "beta": 89.67, "gamma": 90.06}, "sites": [["Mg", "1a", 0.0003, 0.001, 0.0002], ["Nb", "1a", 0.0161, 0.5712, 0.2968], ["Nb", "1a", 0.4916, 0.0929, 0.7801], ["Nb", "1a", 0.5098, 0.0942, 0.2811], ["Nb", "1a", 0.9879, 0.5695, 0.7992], ["V", "1a", 0.997, 0.993, 0.4924], ["O", "1a", 0.1013, 0.6374, 0.5546], ["O", "1a", 0.1804, 0.2953, 0.8732], ["O", "1a", 0.1793, 0.9404, 0.2443], ["O", "1a", 0.2879, 0.8354, 0.864], ["O", "1a", 0.3136, 0.419, 0.2521], ["O", "1a", 0.3647, 0.1152, 0.5485], ["O", "1a", 0.6379, 0.1095, 0.0495], ["O", "1a", 0.6882, 0.4198, 0.7564], ["O", "1a", 0.7031, 0.827, 0.3657], ["O", "1a", 0.8154, 0.9354, 0.7471], ["O", "1a", 0.815, 0.2977, 0.3666], ["O", "1a", 0.906, 0.6419, 0.0547]], "relaxed_in": "r²SCAN+U (U = 1 eV on V)", "starting_structure": "a calculated one from the Materials Project"}, "ground_state": {"method": "r²SCAN+U", "program": "dft", "energy_above_hull_meV_per_atom": 76}, "notes_on_the_results": {"notes": ["By their coarse meshes of k-points, the list's energies can be several meV off.", "Another structure of this formula, one from the Materials Project in space group P1 too but with its atoms arranged differently, lies 11 meV per atom below the crystal.", "Spins are opposed in all of the V–V pairs at 5.20 Å and in all at 5.62 Å. The spins form alternating (111) layers, 3.5 Å apart.", "This is the lowest state found from nine collinear starts. The list's distances and energies, per V, are from rougher runs with fewer k-points, on the structure relaxed from parallel spins. With the full k-points, and relaxed only where that promised a gain, this state lies 3.0 meV per V below parallel spins. Relaxing this order promised next to no gain, so its structure is the one to which the parallel start relaxed. The list leaves out further states, from −0.3 up."]}}